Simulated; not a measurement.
{"material": "amorphous La₆₁Al₂₉Ba₁₀ oxide", "nominal_atomic_percent": {"Al": 11.84, "Ba": 4.08, "La": 24.9, "O": 59.18}, "how_its_cells_were_made": "The learned potential PET-MAD-S 1.6 cooled 6 melts of about 99 atoms (starting temperature 3600 to 4400 K) at 80 to 97 K/ps, with its pressure corrected to DFT's, to 45% of their starting temperature, and then to 300 K in a few ps. VASP, in r²SCAN+rVV10 without spin, then relaxed each glass's atoms and volume at 0 K. Springs kept the hot anions from pairing. So fast a quench leaves more disorder than a real glass has, and the composition may really crystallise or unmix.", "cell": "Number 2 of 6. One cell's values scatter about the glass's.", "atoms_in_the_cell": {"Al": 11, "Ba": 4, "La": 25, "O": 58}, "structure": {"method": "A learned potential's quench, last relaxed in r²SCAN+rVV10 by our DFT code.", "cubic_cell_side_angstrom": 11.729, "positions_angstrom": {"Al": [[1.79, 5.2, 2.26], [9.06, 1.65, 0.68], [0.1, 6.98, 9.44], [7.05, 11.23, 7.61], [8.84, 5.18, 3.02], [9.37, 1.88, 3.52], [11.32, 7.05, 6.58], [6.97, 3.71, 10.82], [0.17, 2.27, 1.99], [4.81, 9.0, 11.15], [8.89, 1.81, 6.48]], "Ba": [[7.3, 7.36, 5.11], [7.81, 7.18, 0.54], [10.35, 0.83, 9.4], [5.57, 1.63, 1.28]], "La": [[2.52, 11.67, 11.58], [7.33, 10.8, 11.02], [11.02, 9.89, 11.54], [4.76, 7.72, 8.27], [10.93, 7.61, 3.11], [9.75, 10.3, 6.03], [2.2, 7.48, 0.06], [8.4, 8.02, 8.71], [4.98, 9.58, 2.52], [9.21, 4.48, 8.25], [1.11, 11.09, 3.26], [10.64, 4.73, 11.38], [3.87, 11.02, 5.67], [2.93, 7.43, 4.9], [5.59, 4.5, 7.35], [11.16, 4.26, 5.0], [3.67, 4.03, 10.69], [2.01, 5.07, 7.76], [5.02, 5.49, 2.29], [8.82, 10.56, 2.64], [6.3, 1.8, 4.76], [3.03, 2.96, 4.31], [4.63, 1.4, 8.59], [1.16, 1.49, 7.05], [1.58, 9.81, 8.41]], "O": [[1.46, 3.6, 5.92], [5.94, 3.4, 9.38], [4.0, 5.75, 9.17], [9.15, 3.58, 3.68], [3.91, 6.05, 6.54], [4.58, 2.7, 6.09], [5.09, 3.24, 3.22], [9.6, 6.1, 4.34], [3.41, 8.97, 6.83], [4.73, 10.59, 0.2], [9.96, 8.11, 6.79], [8.16, 9.53, 4.42], [7.07, 9.74, 1.42], [11.01, 5.37, 7.03], [5.88, 0.24, 6.54], [6.33, 11.6, 9.16], [8.61, 0.38, 7.48], [9.47, 0.02, 0.21], [0.78, 11.33, 10.15], [10.47, 2.52, 6.67], [7.43, 9.56, 7.28], [7.75, 2.17, 11.37], [6.91, 6.4, 7.65], [1.51, 1.21, 1.62], [10.15, 6.54, 9.59], [11.69, 11.13, 7.25], [7.24, 5.82, 2.81], [7.68, 3.08, 6.68], [2.93, 5.3, 3.6], [2.69, 3.06, 8.58], [5.13, 0.1, 3.6], [10.58, 2.56, 0.82], [9.12, 9.75, 10.02], [8.25, 4.87, 10.54], [10.94, 9.98, 3.92], [0.52, 6.9, 5.09], [1.05, 5.71, 10.21], [2.88, 5.13, 0.88], [0.79, 7.41, 7.86], [0.54, 8.42, 10.31], [0.97, 6.7, 1.94], [1.39, 9.88, 1.11], [5.75, 4.19, 0.29], [3.95, 1.67, 10.92], [11.05, 1.44, 3.31], [8.73, 1.01, 4.9], [9.79, 8.75, 1.41], [10.52, 3.33, 9.57], [2.11, 0.79, 5.01], [4.99, 7.58, 3.73], [0.78, 3.81, 2.64], [9.75, 5.69, 1.61], [4.51, 7.83, 0.73], [2.89, 0.03, 7.79], [2.9, 9.7, 3.94], [6.29, 8.61, 10.26], [8.28, 1.35, 2.25], [3.43, 8.89, 10.03]]}}, "density": {"method": "The volume that VASP's r²SCAN+rVV10 gave after the learned potential's quench.", "known_error": "It was 4% from the measured density (root mean square) in 45 oxide glasses and dense films.", "g_per_cm3": 5.4}, "thermal_conductivity": {"method": "Calculated by the harmonic theory of Allen and Feldman, in r²SCAN+rVV10 without spin, by our plane-wave PAW DFT code. That relaxed the cell's atoms again at its volume, to 0.003 eV/Å, and found its force constants by perturbation theory, at 500 eV and Γ. They were interpolated to 4×4×4 wavevectors, with the long-ranged forces of the Born charges. A mode's diffusivity sums its couplings to the others by the heat flux, and we gave that sum's delta function a Gaussian's standard deviation of 0.89 meV, which is four spacings of the lower half of the modes. The modes have Bose–Einstein statistics, and the structure is frozen at every temperature. Anharmonicity, the long free paths of sound waves, any electrons' heat and a film's interfaces are left out.", "known_error": "It usually reads low, and it failed its check on films. For about 55 bulk oxide glasses at room temperature, it gave a median 0.8 of the measured value, and 0.65 to 1.1 for eight in ten. About a quarter of those were measured as diffusivities, which we multiplied by our own heat capacities. For 19 oxide and nitride films the median was 0.8 too, but that range was 0.5 to 1.6, and it predicted the changes between one laboratory's films no better than assuming none. In–Zn and In–Ga–Zn oxides read 0.45 to 0.75, and no oxide of Hf or Zr could be checked. Other temperatures are nearly unchecked, and the cold values can be much lower still, as Si₃N₄'s was at 100 K.", "at_300_k_w_per_m_k": 0.662, "along_x_y_and_z_at_300_k_w_per_m_k": [0.622, 0.679, 0.685], "by_temperature_w_per_m_k": {"100 K": 0.38, "150 K": 0.5, "200 K": 0.578, "250 K": 0.628, "300 K": 0.662, "400 K": 0.703, "500 K": 0.725, "600 K": 0.738}}, "dielectric_response": {"method": "Perturbation theory in r²SCAN+rVV10 by our DFT code, on a shifted 2×2×2 mesh, with the ions' part from the harmonic modes at Γ. One soft mode can dominate that part in a cell.", "known_error": "These weren't themselves checked against measurements. In 356 oxide cells both constants were a median 2% above those of a method in VASP, whose static constant erred by about 25% against measured oxides. That one was 1.6 to 1.8 times too high for five of nine films with much La or Zr, and only 0.4 to 0.6 of the four highest measured constants, those of Nb₂O₅, SrTa₂O₆, LaLuO₃ and a bismuth borate.", "electronic_dielectric_constant": 3.74, "static_dielectric_constant": 19.0, "mean_born_charges_e": {"Al": 2.58, "Ba": 2.67, "La": 3.96, "O": -2.38}}, "run_times": ["r²SCAN+rVV10 relaxation, perturbation theory with a field and Allen–Feldman sums in our DFT code (98 atoms): 514 s on 16 vCPUs (AMD EPYC)."]}